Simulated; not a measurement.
{"formula": "Sc5MnCu4", "space_group": "P4/mmm", "property": "magnetic ground state among collinear orders", "method": {"name": "r²SCAN", "program": "dft", "known_error": "On metals of V to Ni other than oxides and halides in our tests, it told rightly whether a magnet has a net moment or is an antiferromagnet in 82 of 96, made strong magnets' net moments 14% too large on average, and gave moments to 13 of 22 that have no magnetic order. Its competing phases and elements may have used any of our builds. Put on one zero, their energies agreed within 0.13 meV per atom in nine of ten, but about one magnetic run in fifty ended in another state."}, "notes": ["The moments are spins alone, and a site's is that within a sphere whose radius is about 0.4 of its atom's shortest bond.", "Plain r²SCAN's moments in the antiferromagnetic metals that we tested were about right where the measured ones are large, but 1 to 2 μB too high where those are about 2 μB or less. Plain r²SCAN also gives moments, small or large, to many metals that have no magnetic order."], "caution": "Some of these results are doubtful; see the notes after them.", "values": {"magnetic_order": "antiferromagnetic", "kind_of_order_is_decided_in_this_method": true, "net_moment_μB_per_formula_unit": 0.0, "site_moments_μB": {"Mn": [3.95, -3.95]}, "list_of_orders": [{"order": "the ground state's order (spins opposed in half of the Mn–Mn pairs at 3.23 Å, all at 4.57 Å and all at 16.64 Å)", "energy_meV_per_magnetic_atom": -27}, {"order": "spins opposed in half of the Mn–Mn pairs at 3.23 Å, all at 4.57 Å and half at 16.64 Å", "energy_meV_per_magnetic_atom": -14.9}, {"order": "spins opposed in half of the Mn–Mn pairs at 3.23 Å, all at 4.57 Å and none at 16.64 Å", "energy_meV_per_magnetic_atom": -8.8}, {"order": "spins opposed in none of the Mn–Mn pairs at 3.23 Å, none at 4.57 Å and all at 16.64 Å", "energy_meV_per_magnetic_atom": -2.5}, {"order": "parallel spins", "energy_meV_per_magnetic_atom": 0}, {"order": "spins opposed in all of the Mn–Mn pairs at 3.23 Å, none at 4.57 Å and all at 16.64 Å", "energy_meV_per_magnetic_atom": 90}]}, "structure": {"cell": {"a": 3.232, "c": 16.703}, "sites": [["Sc", "1a", 0, 0, 0], ["Sc", "2g", 0, 0, 0.1944], ["Sc", "2g", 0, 0, 0.3889], ["Mn", "1d", 0.5, 0.5, 0.5], ["Cu", "2h", 0.5, 0.5, 0.0957], ["Cu", "2h", 0.5, 0.5, 0.2934]], "relaxed_in": "r²SCAN", "starting_structure": "a calculated one from the Alexandria database"}, "ground_state": {"method": "r²SCAN", "program": "dft", "energy_above_hull_meV_per_atom": 24}, "notes_on_the_results": {"notes": ["By their coarse meshes of k-points, the list's energies can be several meV off.", "Spins are opposed in half of the Mn–Mn pairs at 3.23 Å and in all at 4.57 Å. The spins form alternating (101) layers, 3.2 Å apart.", "This is the lowest state found from eight collinear starts. The list's distances and energies, per Mn, are from rougher runs with fewer k-points, on the structure relaxed from parallel spins. With the two compared states relaxed and with the full k-points, this state lies 38 meV per Mn below parallel spins. The list leaves out further states, from +72 up.", "In its magnetic order, a distortion strains the crystal by up to 0.7%, which is averaged out in the structure that is given."]}}